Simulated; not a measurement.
{"formula": "UMn2Si2", "space_group": "I4/mmm", "property": "electric field gradients and quadrupole couplings", "method": {"name": "r²SCAN", "program": "dft", "known_error": "In our tests on 74 crystals, none a known magnet or with a U, 83 quadrupole couplings lay typically 10% from the measured ones, but small ones can be far off, and in four salts with nearly degenerate d orbitals Fe's Mössbauer splittings were mostly 1.6 to 3 times too large."}, "notes": ["The gradients are for atoms at rest. Vzz is the tensor's principal value of largest size. A coupling is the size of eQVzz/h, for the isotope's tabulated quadrupole moment Q (Stone, IAEA, INDC(NDS)-0833, 2021).", "Spin–orbit coupling is left out, which can move the gradients at and beside U. In our tests it moved some heavy elements' by next to nothing, and Bi's in Bi₂Se₃ by over half.", "The gradients are those of the magnetic state, whose order, uneven filling of the orbitals or slight distortion can give a site a gradient or an asymmetry that the structure's symmetry forbids. Where it makes a site's atoms differ, the largest is given. An NQR line leaves out the hyperfine field of that order, which would split it.", "The remaining notes are on the crystal's structure and ground state.", "A partly filled 5f shell has several states in r²SCAN, and a calculation can end in one that is up to 0.1 eV per atom above the lowest, with another gap and another ranking of the magnetic orders. In our tests, r²SCAN's volumes for metals with moments on uranium ran from 4% too small to 7% too large.", "DFT can miss strong correlation in the 5f bands of uranium, so the real states at the Fermi level may be quite different.", "r²SCAN can give a metal moments that are too large, or that the real one lacks, and can choose the wrong order.", "r²SCAN's large moments on Mn made several metals' volumes over 5% too large in our tests."], "caution": "Some of these results are doubtful; see the notes after them.", "structure": {"cell": {"a": 4.004, "c": 10.366}, "sites": [["U", "2a", 0, 0, 0], ["Mn", "4d", 0, 0.5, 0.25], ["Si", "4e", 0, 0, 0.3858]], "relaxed_in": "r²SCAN", "starting_structure": "a measured one from the Crystallography Open Database"}, "values": {"sites": {"U": {"Vzz_1e21_V_per_m2": null}, "Mn": {"Vzz_1e21_V_per_m2": -1.11, "asymmetry": 0.24, "Vzz_axis": "at 36° to its shortest bond (to Si)", "isotope": "55Mn", "quadrupole_coupling_size_MHz": 8.84, "highest_NQR_line_MHz": 2.62}, "Si": {"Vzz_1e21_V_per_m2": 1.85, "asymmetry": 0.0}}}, "ground_state": {"method": "r²SCAN", "program": "dft", "energy_above_hull_meV_per_atom": 0, "magnetic_order": "antiferromagnetic"}, "notes_on_the_results": {"notes": ["In 10²¹ V/m², Vzz comes out as +13.1 (asymmetry 0.29) at U. That isn't given as a value, since the f shell may be partly filled, and this calculation can't be relied on for which of its orbitals are filled.", "By Löwdin's projections, Mn's d orbitals hold 5.71 electrons, and dxy + dx²−y² − (dxz + dyz)/2 − dz² is −0.01, with z along the axis of Vzz. These counts move charge from anions to cations, so they compare only between sites with like neighbours, and to about 0.03 electron. A positive imbalance makes Vzz more positive, but uneven p orbitals, which aren't counted, often outweigh it.", "At Si, a coarser mesh of k-points may change the gradient by up to a quarter, or by 0.04 × 10²¹ V/m² where it is small.", "The remaining notes are on the crystal's structure and ground state.", "Its volume ends 6% larger than in the measured structure from which it began, which is beyond the usual error.", "The ground state's moments on uranium are the spins alone, without the orbital moments that spin–orbit coupling brings. The real moments on uranium, and their order, may be quite different, and in many such metals they vanish.", "In its magnetic order, a distortion strains the crystal by up to 1.3% and shifts atoms by up to 0.03 Å, which is averaged out in the structure that is given.", "Spin–orbit coupling takes the ground state's density of states at the Fermi level from 0.38 to 0.51 per eV per atom."]}, "run_times": {"this_property": ["r²SCAN single point with electric field gradients, 2 runs (10 atoms, spin-polarised): 2.1 min (1,152 k-points) and 3.9 min (3,000 k-points) on 16 vCPUs (AMD EPYC).", "r²SCAN single point (10 atoms, 648 k-points, spin-polarised): 89 s on 16 vCPUs (AMD EPYC).", "Together these used 2.0 vCPU-hours."]}}